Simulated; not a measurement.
{"formula": "Li3CaCrN3", "space_group": "R-3", "property": "orbital make-up of the electronic states", "method": {"name": "r²SCAN, with Löwdin's projections of the states", "program": "our DFT code", "known_error": "In our tests on 61 crystals, our DFT code and VASP agreed within 0.05 eV on a centre and 1 point on a share nine times in ten, but another choice of orbitals often changes a share by 10 to 60% of itself, and typically moves a centre by 0.1 eV, or by 0.3 for an early metal's d and 0.7 for a metal's p."}, "notes": ["Our DFT code projects the states on free atoms' orbitals, made orthogonal by Löwdin's method, and our own script averages over energy, so counts and shares are approximate.", "A shell's centre is the mean energy of the middle 80% of its filled states, over all its element's atoms, and its marks are the means around their 10% and 90% points. Its count includes its share of the bonds, so a formally empty shell has one too.", "What a shell has below the lowest energy that is counted, as in the 2s bands of N, O and F, is left out, so its count can be short.", "Energies are from the valence-band top, and states are counted down to −12 eV. A shell may have gaps between its marks, so its centre is a mean and needn't be a level. Weight in a distant band can pull a mark far out, and the centre too.", "The shares of the highest filled and the lowest empty state are means over any states that are degenerate with them. Those within 0.3 eV can differ, since a flatter band nearby can outweigh that state.", "The rest of the states lies in shells that aren't named, such as most elements' outer s, or in no orbital, as between the atoms. Most metals' empty p shells aren't projected on, so their neighbours' counts and shares take in part of that weight.", "The empty d shell of Ca is projected on for the shares, and not for the counts.", "The d shell of Ca is wide enough to take in part of the neighbours' states, so its weight in the filled states can be too high.", "The remaining notes are on the crystal's structure and ground state.", "r²SCAN can choose the wrong magnetic order, or give one to a crystal that really has none.", "r²SCAN puts the magnetic metals Cr, Fe and Co too low in energy beside many of their compounds, so this crystal's energy above the hull may be too high."], "caution": "The crystal's structure or ground state is in some doubt; see the notes after the results.", "structure": {"cell": {"a": 5.696, "c": 18.429}, "sites": [["Li", "18f", 0.0234, 0.3917, 0.3707], ["Ca", "6c", 0, 0, 0.1623], ["Cr", "6c", 0, 0, 0.4383], ["N", "18f", 0.0055, 0.3012, 0.5872]], "relaxed_in": "r²SCAN", "starting_structure": "a calculated one from the Open Quantum Materials Database"}, "values": {"filled_shells": {"Cr 3d": {"electrons_per_atom": 4.5, "centre_eV": -3.68, "lower_mark_eV": -4.9, "upper_mark_eV": -1.0}, "N 2p": {"electrons_per_atom": 4.5, "centre_eV": -3.49, "lower_mark_eV": -4.8, "upper_mark_eV": -2.0}}, "shares_within_0.3_eV_of_the_valence_band_top_percent": {"Cr 3d": 46, "N 2p": 41, "Ca 3d": 5, "the rest": 7}, "shares_within_0.3_eV_of_the_conduction_band_bottom_percent": {"Cr 3d": 59, "N 2p": 26, "Ca 3d": 7, "the rest": 8}, "shares_of_the_highest_filled_state_percent": {"Cr 3d": 47, "N 2p": 42, "Ca 3d": 4, "the rest": 8}, "shares_of_the_lowest_empty_state_percent": {"Cr 3d": 67, "N 2p": 18, "Ca 3d": 5, "the rest": 10}}, "ground_state": {"method": "r²SCAN", "program": "our DFT code", "energy_above_hull_meV_per_atom": 1, "magnetic_order": "antiferromagnetic"}, "notes_on_the_results": {"notes": ["The remaining notes are on the crystal's structure and ground state.", "Without a U, the gap in r²SCAN of a compound with moments on an open d shell can be several times too narrow."]}, "run_times": {"this_property": ["Our DFT code, r²SCAN single point with density of states, 2 runs (32 atoms, 6×6×6 k-mesh, 12×12×12 k-mesh for the density of states, spin-polarised): 2.0 to 2.9 min each on 16 vCPUs.", "Of these, the runs added for the analysis of the shells (methods run: r²SCAN) used 33 vCPU-minutes.", "Of these, the runs added for the analysis of the band edges (methods run: r²SCAN) used 47 vCPU-minutes.", "A calculation may also rest on runs that weren't added for it."]}}